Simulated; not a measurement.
{"formula": "TiNbGe", "space_group": "P4/nmm", "property": "electric field gradients and quadrupole couplings", "method": {"name": "r²SCAN", "program": "dft", "known_error": "In our tests on 74 crystals, none a known magnet or with a U, 83 quadrupole couplings lay typically 10% from the measured ones, but small ones can be far off, and in four salts with nearly degenerate d orbitals Fe's Mössbauer splittings were mostly 1.6 to 3 times too large."}, "notes": ["The gradients are for atoms at rest. Vzz is the tensor's principal value of largest size. A coupling is the size of eQVzz/h, for the isotope's tabulated quadrupole moment Q (Stone, IAEA, INDC(NDS)-0833, 2021).", "The gradients are those of the magnetic state, whose order, uneven filling of the orbitals or slight distortion can give a site a gradient or an asymmetry that the structure's symmetry forbids. Where it makes a site's atoms differ, the largest is given. An NQR line leaves out the hyperfine field of that order, which would split it."], "caution": "Some of these results are doubtful; see the notes after them.", "structure": {"origin_choice": 2, "cell": {"a": 3.657, "c": 7.353}, "sites": [["Ti", "2a", 0.75, 0.25, 0], ["Nb", "2c", 0.25, 0.25, 0.3684], ["Ge", "2c", 0.25, 0.25, 0.7354]], "relaxed_in": "r²SCAN", "starting_structure": "a calculated one from the Alexandria database"}, "values": {"sites": {"Ti": {"Vzz_1e21_V_per_m2": -0.97, "asymmetry": 0.2, "isotope": "49Ti", "quadrupole_coupling_size_MHz": 5.77, "highest_NQR_line_MHz": 1.23}, "Nb": {"Vzz_1e21_V_per_m2": -7.66, "asymmetry": 0.01, "Vzz_axis": "along c (towards a neighbouring Ge)", "isotope": "93Nb", "quadrupole_coupling_size_MHz": 59.3, "highest_NQR_line_MHz": 9.88}, "Ge": {"Vzz_1e21_V_per_m2": -3.32, "asymmetry": 0.01, "isotope": "73Ge", "quadrupole_coupling_size_MHz": 15.7, "highest_NQR_line_MHz": 2.62}}}, "ground_state": {"method": "r²SCAN", "program": "dft", "energy_above_hull_meV_per_atom": 65, "magnetic_order": "antiferromagnetic"}, "notes_on_the_results": {"notes": ["By Löwdin's projections, Nb's d orbitals hold 4.34 electrons, and dxy + dx²−y² − (dxz + dyz)/2 − dz² is −0.22, with z along the axis of Vzz. These counts move charge from anions to cations, so they compare only between sites with like neighbours, and to about 0.03 electron. A positive imbalance makes Vzz more positive, but uneven p orbitals, which aren't counted, often outweigh it.", "At Ti and Ge, a coarser mesh of k-points may change the gradient by up to a quarter, or by 0.04 × 10²¹ V/m² where it is small.", "The remaining notes are on the crystal's structure and ground state.", "The crystal lies 65 meV per atom above another structure of this formula, one from OQMD in space group P-62m.", "DFT often gives a metal weak moments that the real one lacks, so this one's may not be real.", "In its magnetic order, a distortion shifts atoms by up to 0.01 Å, which is averaged out in the structure that is given."]}, "run_times": {"this_property": ["r²SCAN single point with electric field gradients, 2 runs (12 atoms, spin-polarised): 48 s (450 k-points) and 73 s (864 k-points) on 16 vCPUs (Intel Xeon).", "r²SCAN single point (12 atoms, 500 k-points, spin-polarised): 82 s on 16 vCPUs (Intel Xeon).", "Together these used 54 vCPU-minutes."]}}